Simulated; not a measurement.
{"formula": "La4YPd15", "space_group": "P4/mmm", "property": "relaxed structure and formation energy", "method": {"name": "r²SCAN", "program": "dft", "known_error": "On alloys and other crystals with few anions or none in our tests, it missed measured formation enthalpies by 0.05 eV per atom and volumes by 1.5% on average. Its competing phases and elements may have used any of our builds. Put on one zero, their energies agreed within 0.13 meV per atom in nine of ten, but about one magnetic run in fifty ended in another state."}, "notes": ["A learned potential took the relaxation's first steps, and DFT finished it. No distortion of lower symmetry was looked for, except any that an order of spins or orbitals brings, so the crystal may be unstable against one.", "The hull is built from a list of measured and predicted phases of these elements, in the same method. Most of those were relaxed by a learned potential and then loosely by DFT, which in a few left the potential's cell as it was.", "In our tests the cohesive energies of 22 transition metals missed by 0.4 eV per atom on average, and a compound carries its elements' errors in proportion.", "The states at the Fermi level are averaged over about 0.1 eV.", "A label such as La1 counts that element's sites, in the structure's order.", "The formation energy is relative to double hcp La, hcp Y (ferromagnetic in r²SCAN, unlike the real metal; the moments lower that metal by about 40 meV per Y atom) and fcc Pd (ferromagnetic in r²SCAN, unlike the real metal; the moments lower that metal by about 10 meV per Pd atom).", "Our list of phases has no other structure of this formula, so none was compared."], "structure": {"cell": {"a": 4.181, "c": 20.887}, "sites": [["La", "2g", 0, 0, 0.1963], ["La", "2g", 0, 0, 0.3988], ["Y", "1a", 0, 0, 0], ["Pd", "1c", 0.5, 0.5, 0], ["Pd", "2e", 0, 0.5, 0.5], ["Pd", "2h", 0.5, 0.5, 0.1972], ["Pd", "2h", 0.5, 0.5, 0.399], ["Pd", "4i", 0, 0.5, 0.0958], ["Pd", "4i", 0, 0.5, 0.298]], "relaxed_in": "r²SCAN", "before_relaxation": {"source": "a guess, made by putting other elements into another crystal's structure, and relaxing or resizing it with learned potentials", "space_group": "P4/mmm", "cell": {"a": 4.174, "c": 20.915}, "sites": [["La", "2g", 0, 0, 0.1969], ["La", "2g", 0, 0, 0.3991], ["Y", "1a", 0, 0, 0], ["Pd", "1c", 0.5, 0.5, 0], ["Pd", "2e", 0, 0.5, 0.5], ["Pd", "2h", 0.5, 0.5, 0.1977], ["Pd", "2h", 0.5, 0.5, 0.3991], ["Pd", "4i", 0, 0.5, 0.0964], ["Pd", "4i", 0, 0.5, 0.2983]]}}, "values": {"formation_energy_eV_per_atom": -0.832, "energy_above_hull_meV_per_atom": 0, "cohesive_energy_eV_per_atom": 4.9, "band_gap_eV": 0.0, "states_at_fermi_level_per_eV_per_atom": 0.24, "unenhanced_sommerfeld_coefficient_mJ_per_K2_per_mol_of_atoms": 0.58, "density_g_per_cm3": 10.19, "volume_Å3_per_atom": 18.26, "magnetic_order": "none", "dimensions_of_bonding": 3, "is_polar": false, "nearest_neighbours_Å": {"Pd–Pd": 2.89, "Y–Pd": 2.89, "La–Pd": 2.96}, "neighbours": {"La1 and La2": "12 Pd at 2.96 to 2.98 Å [cuboctahedron]", "Y": "12 Pd (8 at 2.89 and 4 at 2.96 Å) [cuboctahedron]", "Pd1": "8 Pd at 2.89 Å and 4 Y at 2.96 Å [cuboctahedron]", "Pd2, Pd3, Pd4 and Pd6": "8 Pd at 2.96 to 2.98 Å and 4 La at 2.96 to 2.98 Å [cuboctahedron]", "Pd5": "2 Y at 2.89 Å, 8 Pd (2 at 2.89, 4 at 2.96 and 2 at 2.98 Å) and 2 La at 2.96 Å [cuboctahedron]"}, "lowest_mixture_of_other_formulas": [{"formula": "LaPd3", "space_group": "Pm-3m", "share_of_atoms": 0.8, "formation_energy_eV_per_atom": -0.82, "structure_is_from": "the Materials Project"}, {"formula": "YPd3", "space_group": "Pm-3m", "share_of_atoms": 0.2, "formation_energy_eV_per_atom": -0.883, "structure_is_from": "the Materials Project"}], "energy_above_that_mixture_meV_per_atom": 0}, "notes_on_the_results": {"notes": ["The relaxed crystal is itself among the listed phases, one built by analogy with a form of La₄CePd₁₅.", "No lower state came from starting with parallel spins."]}, "run_times": {"relaxation_and_ground_state": ["The learned potential PET-MAD, first guess at the structure, which DFT may not use (20 atoms): 12 s on 4 vCPUs (AMD EPYC).", "r²SCAN single point, 2 runs (20 atoms): 30 s (98 k-points, light settings) and 42 s (32 k-points, spin-polarised) on 4 vCPUs (Intel Xeon).", "r²SCAN single point, 3 runs (20 atoms): from 16 s (98 k-points, spin-polarised, light settings) to 34 s (576 k-points) on 16 vCPUs (Intel Xeon), summing to 75 s.", "r²SCAN relaxation (20 atoms, 100 k-points, 4 steps): 22 s on 16 vCPUs (Intel Xeon).", "r²SCAN single point with band energies (20 atoms, 128 k-points, bands at 77 k-points): 28 s on 16 vCPUs (Intel Xeon).", "Together these used 39 vCPU-minutes."]}}